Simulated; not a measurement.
{"material": "amorphous SiO₂/largely crystalline HfO₂ with an oxide layer of 50% Dy and 50% Pr", "family": "dipole layers between amorphous silica and largely crystalline hafnia", "design": {"dopant": "Pr", "codopant": "Dy", "share": 50}, "added_cations_1e14_per_cm2": {"Dy": 3.63, "Pr": 3.63}, "method": "Learned potentials made this structure. NEP89 quenched the two films, and PET-MAD relaxed them, and then, with every mass set to 25 u, melted the middle of the stack at 5000 K, held it at 3200 K for 4.5 ps, cooled it to 1400 K in 9 ps and then to 100 K, and relaxed it. r²SCAN in our DFT code at 500 eV (PAW, Γ point, dipole correction) then relaxed it for up to 12 steps, towards 0.12 eV/Å. Atoms tagged 0 stayed where the potentials put them, and those tagged 2 moved as one body. The undoped stacks' and crystalline oxides' values were calculated beforehand in our DFT code, with the same PAW files. A threshold shift is the vacuum step of a blank, which is the same stack with a layer of HfO₂, less this stack's. The learned potential is poor for open 4f shells, so it melted Y in place of Dy, and only the DFT relaxation tells the two apart. There Dy is trivalent, with its 4f electrons held in the core, so their levels are left out of the gap. The learned potential is poor for open 4f shells, so it melted La in place of Pr, and only the DFT relaxation tells the two apart. There Pr is trivalent, with its 4f electrons held in the core, so their levels are left out of the gap.", "check_against_measurements": "This method missed its check: for six elements, differences between mean shifts were 0.32 V off, where 0.25 was allowed and predicting no change gives 0.44. That supports a large change's direction, and not its size. The other quantities are unchecked. Measured with Dy alone, in other stacks: about −0.25 V from a 1 nm cap, of which an unknown share reached the interface (Van Elshocht et al., Journal of Vacuum Science and Technology B 27, 209, 2009). No measured shift was compared for Pr.", "limits": "There is no silicon channel, gate metal or fixed charge, and the layer was put at the interface by hand. The potentials have no explicit long-range electrostatics. PET-MAD's energies favour large dipoles more than r²SCAN's do, so it probably exaggerates differences between layers. The slab's free faces can set its gap. The melt's height is fixed by an assumed volume for each oxide, which the added thickness mostly repeats.", "note": "This is one small glass. Its step scatters from glass to glass by 0.6 to 1.2 V, depending on the layer, so only the mean of many is a prediction. A state's shares are as our DFT code divides it among the atoms, and another division would give other shares.", "caution": "Some of these results are doubtful; see the notes after them.", "zero_of_the_shifts": "The blank only adds HfO₂ to HfO₂, which should shift nothing, yet its vacuum step lies 0.26 ± 0.05 V from that of the stack with no layer, for an unknown cause. So the zero of these shifts is unsure by about that much, and those from the blank were mostly more negative than the measured ones.", "threshold_shift_of_all_cells_V": {"mean": -0.549, "standard_error": 0.068, "cells": 128, "mean_from_the_stack_with_no_layer": -0.284}, "r2SCAN": {"vacuum_step_hafnia_less_silica_eV": -1.44, "slab_gap_eV": 4.165, "highest_filled_state_shares": {"O": 0.95, "Si": 0.04, "Hf": 0.0, "Pr": 0.0, "Dy": 0.0}, "lowest_empty_state_shares": {"O": 0.39, "Si": 0.0, "Hf": 0.61, "Pr": 0.0, "Dy": 0.0}, "threshold_shift_V": -0.351, "largest_force_left_eV_per_angstrom": 0.094, "dopants": {"Dy": {"effective_coordination_number": 5.64, "oxygen_bond_angstrom": 2.289, "share_of_its_oxygens_on_Si": 0.39, "share_of_its_oxygens_on_Hf": 0.52}, "Pr": {"effective_coordination_number": 4.47, "oxygen_bond_angstrom": 2.383, "share_of_its_oxygens_on_Si": 0.5, "share_of_its_oxygens_on_Hf": 0.44}}, "Si_O_Si_bridges": 42, "oxygens_on_one_Si": 12, "O_O_bonds": 0}, "structure_from_the_learned_potentials": {"cell_angstrom": [10.5, 10.5, 29.0], "elements": "O O Si O Si O Si O O O O Si O Si O O Si O O O O O O Si O O O O Si O O O Si Si Si O O Si O O Si O Si O O Si Si O O Si O Si Si O Si Si O O O O O O O O O O O Si O O Si Si Hf O O Hf O Hf Hf O O O O O O Hf O Hf O O O O O Hf Hf O Hf Hf O O Hf Hf O O Hf Hf Hf O O Hf O Hf O O O O O O Hf Hf O O O Hf O Hf O O O O O O O O O O O O Hf O O O Hf Hf Pr O O Dy Pr O O O O Dy O Pr O Pr O O Dy Dy O O", "tags": "11100011000100101010111111001111011110100100110001010000101110011011010122222211221222221121222212211121121121211122221212121121112111112112112111111111111111111111", "positions_angstrom": [[8.701, 2.067, 12.216], [4.926, 3.02, 8.859], [0.223, 5.287, 11.948], [10.055, 2.446, 8.806], [4.059, 4.326, 5.856], [10.076, 6.903, 7.648], [3.114, 5.405, 13.164], [0.086, 0.174, 12.496], [9.13, 8.247, 5.77], [6.52, 6.773, 7.611], [8.006, 0.011, 5.702], [4.692, 8.972, 10.468], [5.602, 4.932, 5.791], [1.937, 6.441, 5.548], [9.723, 6.55, 11.654], [5.473, 0.71, 6.439], [6.066, 5.42, 11.747], [7.048, 4.171, 7.843], [3.494, 8.462, 11.358], [9.766, 10.467, 7.554], [9.154, 0.537, 10.114], [5.504, 7.864, 9.632], [4.209, 9.98, 9.258], [2.972, 0.483, 9.416], [3.31, 1.742, 10.365], [10.343, 4.361, 13.195], [3.003, 5.303, 5.01], [2.064, 6.485, 7.174], [9.859, 1.132, 11.461], [7.029, 6.706, 11.94], [1.969, 3.46, 9.022], [4.609, 5.607, 12.432], [3.913, 1.186, 6.283], [8.356, 7.457, 11.3], [6.313, 3.799, 9.225], [6.777, 10.345, 13.79], [1.787, 5.863, 12.207], [9.46, 9.825, 6.064], [5.892, 5.051, 10.166], [7.665, 1.368, 7.896], [1.809, 9.397, 5.806], [8.062, 7.691, 9.685], [6.841, 5.403, 6.788], [6.835, 9.361, 7.815], [8.762, 8.795, 12.038], [0.562, 3.205, 9.782], [6.793, 7.977, 8.67], [0.389, 10.054, 5.281], [3.007, 0.001, 5.573], [5.797, 0.252, 12.629], [3.948, 2.685, 5.564], [3.408, 3.209, 8.388], [1.074, 7.456, 8.009], [0.328, 6.162, 5.244], [9.141, 1.09, 8.571], [9.542, 6.713, 6.122], [4.195, 0.456, 13.072], [3.537, 4.511, 7.337], [5.808, 9.762, 11.361], [7.319, 2.912, 10.127], [0.151, 4.58, 10.463], [3.166, 1.264, 7.728], [1.465, 8.93, 7.369], [0.612, 2.195, 11.089], [1.232, 7.434, 9.571], [2.218, 7.992, 5.044], [2.914, 9.019, 14.296], [7.281, 2.726, 11.742], [8.254, 5.712, 6.008], [1.6, 10.351, 9.854], [6.946, 0.243, 6.945], [3.446, 0.004, 14.49], [9.806, 8.838, 23.552], [2.802, 2.34, 21.983], [8.051, 4.744, 23.979], [8.054, 0.93, 22.464], [9.8, 2.342, 21.98], [4.553, 0.93, 22.467], [4.355, 5.216, 18.576], [8.148, 7.93, 15.202], [2.802, 7.588, 21.967], [1.054, 9.982, 23.984], [10.093, 4.134, 18.842], [8.057, 9.986, 23.985], [9.804, 5.061, 22.164], [6.304, 8.839, 23.556], [6.302, 10.315, 22.175], [1.055, 6.176, 22.447], [6.065, 1.774, 12.121], [8.14, 6.39, 20.304], [4.55, 9.986, 23.99], [1.054, 8.995, 19.846], [9.809, 7.588, 21.964], [2.804, 3.594, 23.565], [6.303, 3.597, 23.56], [8.052, 2.3, 23.936], [2.961, 2.26, 19.704], [9.802, 3.595, 23.562], [9.805, 10.315, 22.168], [7.696, 3.461, 19.296], [4.484, 9.928, 17.506], [8.217, 5.252, 18.602], [4.555, 2.298, 23.94], [4.512, 1.13, 20.424], [2.443, 7.783, 15.828], [1.054, 0.929, 22.462], [9.683, 2.35, 19.729], [1.066, 6.381, 20.261], [1.054, 7.54, 23.923], [9.87, 7.989, 19.943], [1.054, 4.738, 23.98], [1.072, 5.481, 18.377], [3.287, 1.317, 18.009], [4.29, 9.035, 19.372], [6.304, 5.062, 22.159], [8.056, 7.546, 23.918], [6.299, 2.341, 21.98], [2.806, 5.059, 22.166], [2.737, 7.922, 19.892], [8.054, 6.179, 22.445], [4.435, 6.466, 20.316], [4.555, 4.743, 23.981], [9.796, 6.709, 18.39], [2.803, 8.837, 23.555], [1.052, 1.658, 20.178], [7.97, 10.284, 18.4], [1.049, 2.295, 23.937], [4.772, 3.544, 19.596], [6.288, 6.066, 18.324], [0.985, 2.74, 16.316], [6.306, 7.592, 21.966], [2.814, 6.666, 18.268], [2.497, 4.024, 18.604], [0.941, 6.272, 16.479], [8.162, 9.049, 19.943], [9.52, 1.196, 18.136], [4.557, 7.545, 23.918], [6.217, 0.904, 18.25], [6.218, 2.14, 19.833], [2.804, 10.313, 22.171], [4.416, 8.089, 16.444], [8.044, 1.116, 20.301], [4.554, 6.178, 22.445], [9.662, 7.447, 16.392], [3.21, 2.882, 16.098], [4.61, 4.746, 16.683], [2.406, 9.426, 17.11], [0.555, 0.237, 16.653], [6.195, 6.823, 15.97], [8.403, 5.546, 16.584], [0.413, 8.638, 15.334], [9.536, 0.954, 15.219], [9.497, 9.136, 17.565], [2.508, 1.941, 12.391], [2.239, 1.108, 14.501], [1.258, 8.562, 11.432], [4.429, 0.439, 15.701], [9.749, 3.198, 15.103], [3.097, 6.264, 14.52], [6.538, 8.931, 17.719], [8.825, 9.716, 14.002], [6.232, 7.818, 19.739], [6.94, 4.173, 12.42], [2.987, 3.784, 13.42]]}, "structure_after_r2SCAN": {"cell_angstrom": [10.5, 10.5, 29.0], "elements": "O O Si O Si O Si O O O O Si O Si O O Si O O O O O O Si O O O O Si O O O Si Si Si O O Si O O Si O Si O O Si Si O O Si O Si Si O Si Si O O O O O O O O O O O Si O O Si Si Hf O O Hf O Hf Hf O O O O O O Hf O Hf O O O O O Hf Hf O Hf Hf O O Hf Hf O O Hf Hf Hf O O Hf O Hf O O O O O O Hf Hf O O O Hf O Hf O O O O O O O O O O O O Hf O O O Hf Hf Pr O O Dy Pr O O O O Dy O Pr O Pr O O Dy Dy O O", "tags": "11100011000100101010111111001111011110100100110001010000101110011011010122222211221222221121222212211121121121211122221212121121112111112112112111111111111111111111", "positions_angstrom": [[8.586, 2.04, 12.237], [4.963, 3.106, 8.774], [0.139, 5.403, 11.873], [10.055, 2.446, 8.806], [4.059, 4.326, 5.856], [10.076, 6.903, 7.648], [3.048, 5.404, 13.036], [0.098, 0.264, 12.41], [9.13, 8.247, 5.77], [6.52, 6.773, 7.611], [8.006, 0.011, 5.702], [4.692, 9.008, 10.469], [5.602, 4.932, 5.791], [1.937, 6.441, 5.548], [9.747, 6.766, 11.7], [5.473, 0.71, 6.439], [6.064, 5.442, 11.73], [7.048, 4.171, 7.843], [3.501, 8.419, 11.306], [9.766, 10.467, 7.554], [9.134, 0.558, 10.107], [5.466, 7.922, 9.578], [4.313, 10.206, 9.396], [3.064, 0.69, 9.341], [3.217, 2.202, 10.014], [10.219, 4.479, 13.096], [3.003, 5.303, 5.01], [2.064, 6.485, 7.174], [9.796, 1.217, 11.435], [7.043, 6.711, 11.941], [1.809, 3.78, 8.936], [4.614, 5.638, 12.446], [3.913, 1.186, 6.283], [8.322, 7.549, 11.29], [6.317, 3.832, 9.213], [6.557, 10.478, 13.829], [1.745, 5.883, 12.079], [9.46, 9.825, 6.064], [5.887, 5.085, 10.16], [7.665, 1.368, 7.896], [1.809, 9.397, 5.806], [8.048, 7.674, 9.673], [6.841, 5.403, 6.788], [6.835, 9.361, 7.815], [8.614, 8.952, 11.943], [0.446, 3.392, 9.716], [6.793, 7.977, 8.67], [0.389, 10.054, 5.281], [3.007, 0.001, 5.573], [5.661, 0.297, 12.58], [3.948, 2.685, 5.564], [3.358, 3.348, 8.591], [1.074, 7.456, 8.009], [0.328, 6.162, 5.244], [9.141, 1.09, 8.571], [9.542, 6.713, 6.122], [4.001, 0.445, 12.829], [3.537, 4.511, 7.337], [5.824, 9.709, 11.413], [7.331, 2.955, 10.124], [-0.094, 4.736, 10.386], [3.166, 1.264, 7.728], [1.465, 8.93, 7.369], [0.455, 2.396, 11.062], [1.202, 7.535, 9.571], [2.218, 7.992, 5.044], [2.573, 9.05, 14.013], [7.196, 2.731, 11.718], [8.254, 5.712, 6.008], [1.83, 10.633, 10.177], [6.946, 0.243, 6.945], [3.186, 0.008, 14.223], [9.445, 8.924, 23.122], [2.441, 2.426, 21.553], [7.69, 4.83, 23.548], [7.694, 1.016, 22.033], [9.439, 2.428, 21.55], [4.192, 1.016, 22.036], [4.04, 5.279, 18.156], [7.783, 7.902, 14.927], [2.442, 7.674, 21.537], [0.693, 10.068, 23.554], [9.775, 4.184, 18.488], [7.696, 10.072, 23.554], [9.443, 5.147, 21.734], [5.944, 8.925, 23.126], [5.942, 10.401, 21.744], [0.695, 6.262, 22.016], [5.929, 1.802, 12.004], [7.787, 6.459, 19.869], [4.19, 10.072, 23.559], [0.693, 9.046, 19.475], [9.448, 7.674, 21.534], [2.444, 3.68, 23.135], [5.942, 3.683, 23.13], [7.691, 2.386, 23.506], [2.608, 2.336, 19.303], [9.441, 3.68, 23.132], [9.444, 10.401, 21.738], [7.372, 3.518, 18.906], [4.234, 9.981, 17.216], [7.875, 5.277, 18.174], [4.194, 2.384, 23.51], [4.161, 1.21, 19.995], [2.141, 7.811, 15.614], [0.693, 1.015, 22.032], [9.332, 2.425, 19.356], [0.751, 6.43, 19.814], [0.693, 7.626, 23.492], [9.493, 8.06, 19.485], [0.693, 4.824, 23.55], [0.74, 5.492, 17.963], [2.899, 1.348, 17.634], [3.968, 9.089, 19.056], [5.943, 5.148, 21.728], [7.696, 7.632, 23.488], [5.938, 2.427, 21.55], [2.445, 5.144, 21.736], [2.375, 7.986, 19.444], [7.694, 6.265, 22.014], [4.083, 6.513, 19.872], [4.194, 4.829, 23.55], [9.445, 6.709, 17.972], [2.443, 8.923, 23.124], [0.708, 1.722, 19.783], [7.644, 10.363, 18.047], [0.689, 2.381, 23.507], [4.438, 3.626, 19.187], [5.98, 6.143, 17.852], [0.713, 2.813, 16.084], [5.945, 7.677, 21.536], [2.486, 6.725, 17.78], [2.206, 4.09, 18.183], [0.614, 6.289, 16.076], [7.804, 9.134, 19.6], [9.208, 1.258, 17.791], [4.197, 7.631, 23.488], [5.882, 1.026, 17.829], [5.868, 2.226, 19.421], [2.443, 10.399, 21.741], [4.152, 8.155, 16.117], [7.677, 1.187, 19.891], [4.194, 6.263, 22.015], [9.338, 7.478, 16.029], [2.953, 2.882, 15.77], [4.386, 4.728, 16.289], [2.103, 9.406, 16.869], [0.32, 0.421, 16.417], [5.739, 6.715, 15.458], [8.168, 5.344, 16.158], [0.074, 8.703, 15.045], [9.282, 1.041, 15.037], [9.163, 9.144, 17.292], [2.305, 1.917, 12.168], [2.022, 1.151, 14.238], [1.284, 8.662, 11.468], [4.158, 0.461, 15.419], [9.402, 3.358, 14.935], [3.03, 6.288, 14.377], [6.187, 9.064, 17.428], [8.617, 9.799, 13.904], [5.908, 7.866, 19.322], [6.874, 4.167, 12.434], [2.894, 3.776, 13.218]]}, "notes_on_the_results": {"known_limit": "Where our DFT code holds a lanthanide's 4f shell in the core, it uses pslibrary's PAW files with an added f projector. That projector was set by agreement with VASP, so a repeat in VASP isn't wholly independent. "}, "run_times": ["melt and quench of 2 cells with the learned potential PET-MAD, 64 runs (164 atoms): 3,172 to 6,674 s each on 4 vCPUs (AMD EPYC, Intel Xeon).", "r²SCAN relaxation in our DFT code, 128 runs (164 atoms): 151 to 1,107 s each on 16 vCPUs (AMD EPYC, Intel Xeon).", "HSE06 single point in our DFT code, 4 runs (164 atoms): 592 to 872 s each on 16 vCPUs (AMD EPYC, Intel Xeon)."]}